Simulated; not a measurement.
{"formula": "TiPtGe", "space_group": "F-43m", "property": "point defect", "of": {"defect": "P on Ge's site"}, "method": {"name": "HSE06 supercell at one k-point, with the atoms held where r²SCAN left them after a search in PBEsol, and corrected for its size", "program": "VASP 6.6.1, with our DFT code for the band gap and the permittivities, and pydefect 0.10.1 for the correction", "known_error": "Twenty donors' levels were 0.13 eV from measured ones on average, but the eight deeper than 0.1 eV were 0.3 off and the worst 1.2."}, "notes": ["Charges from +1 to −1 were calculated, in a supercell of 48 atoms whose images lie 10.3 Å apart. There, at one mean-value k-point, away from Γ, VASP relaxed eight defect structures with PBEsol, and then, with r²SCAN, the best at each charge that the defect held. A relaxation stops, often at its first step in the second functional, once it is predicted to gain under 4 meV more in the first or 8 meV in the second, and that gain is counted. One that runs out of steps may have up to 50 meV left. The size correction (after Kumagai and Oba) uses a static permittivity of 22.", "Only the nearest neighbours are listed, so longer bonds may be left out.", "The remaining notes are on the crystal's structure and ground state.", "In an intermetallic compound, boride, carbide or silicide of a transition metal, the gap in r²SCAN can be too wide as well as too narrow.", "With spin–orbit coupling a gap in r²SCAN is usually too narrow, so it needn't be nearer the real one than the gap without."], "caution": "Some of these results are doubtful; see the notes after them.", "values": {"host_band_gap_eV": 1.63, "stable_charges": [1, 0], "further_charges_may_be_stable": true, "transition_levels": [{"charges": "+1/0", "above_valence_band_eV": 1.47, "below_conduction_band_eV": 0.16}]}, "structure": {"cell": {"a": 5.948}, "sites": [["Ti", "4a", 0, 0, 0], ["Pt", "4c", 0.25, 0.25, 0.25], ["Ge", "4b", 0.5, 0.5, 0.5]], "relaxed_in": "r²SCAN", "starting_structure": "a calculated one from the Materials Project"}, "ground_state": {"method": "r²SCAN", "program": "our DFT code", "energy_above_hull_meV_per_atom": 0, "magnetic_order": "none"}, "notes_on_the_results": {"notes": ["VASP then ran HSE06 on two of the defect's structures and on the perfect cell, with the atoms held. Those are the states that were stable in r²SCAN or might become so, and the hybrid hasn't tested any other charge. The valence-band top is the perfect cell's highest level, moved by r²SCAN's step from its k-point to the true top, and the gap of 1.6 eV is HSE06's by our DFT code. These values leave out spin–orbit coupling, which narrows the ground state's gap by 0.13 eV.", "As the Fermi level rises through the gap, the defect's charge goes from +1 to 0. (+1/0) lies 1.47 eV above the valence-band top and 0.16 eV below the conduction-band bottom. No negative state was found to be stable in the gap.", "Counting from the valence-band top, the study from r²SCAN's energies, in the same gap, has (+1/0) shallow, about 0.016 eV from the conduction-band bottom by a hydrogen-like model.", "At a charge of +1, it has 4 Pt at 2.51 Å and 6 Ti at 2.99 Å, where Ge had 4 Pt at 2.58 Å and 6 Ti at 2.97 Å. At a charge of 0, with one unpaired electron and 78% of the atoms' spin on two Ti, it has 4 Pt at 2.51 Å and 6 Ti at 2.99 Å, where Ge had 4 Pt at 2.58 Å and 6 Ti at 2.97 Å.", "At a charge of −1 the extra electrons spread widely from each of the search's usual starting structures that settled in PBEsol, whose conduction band lies too low. So four distorted starting structures were relaxed again at a k-point where that band lies 0.35 eV higher. None gave a settled structure with those electrons localised in the gap. A DX centre isn't ruled out."]}, "run_times": {"this_property": ["Our DFT code, r²SCAN single point (3 atoms, 6×6×6 k-mesh): 4 s on 4 vCPUs (AMD EPYC).", "Our DFT code, HSE06 single point with band energies (3 atoms, 7×7×7 k-mesh, bands at 3 k-points): 24 s on 16 vCPUs (AMD EPYC).", "Our DFT code, r²SCAN single point with band energies (3 atoms, 7×7×7 k-mesh, bands at 4 k-points): 6 s on 4 vCPUs (AMD EPYC).", "Our DFT code, r²SCAN DFPT Γ-point phonons, permittivity and Born charges with their ground state (3 atoms, 7×7×7 k-mesh, further k-points of its own for the field's response): 13 s on 4 vCPUs (AMD EPYC).", "pydefect, finite-size charge corrections, 8 runs: 2 s each on 4 vCPUs (Intel Xeon), summing to 16 s.", "Its runs, timed or not, include those on the perfect crystal, and the semilocal search for the defect's structures."]}}